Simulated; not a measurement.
{"formula": "CsPd2Cl8", "space_group": "P2/m", "property": "relaxed structure and formation energy", "method": {"name": "r²SCAN+rVV10", "program": "dft"}, "notes": ["The hull is built from a list of measured and predicted phases of these elements, in the same method. Most of those were relaxed by a learned potential and then loosely by DFT, which in a few left the potential's cell as it was.", "In our tests the cohesive energies of 22 transition metals missed by 0.4 eV per atom on average, and a compound carries its elements' errors in proportion.", "The states at the Fermi level are averaged over about 0.1 eV.", "A label such as Cl1 counts that element's sites, in the structure's order.", "The formation energy is relative to bcc Cs, fcc Pd (ferromagnetic in r²SCAN+rVV10, unlike the real metal; the moments lower that metal by about 10 meV per Pd atom) and Cl₂ molecules.", "Our list of phases has no other structure of this formula, so none was compared."], "caution": "Some of these results are doubtful; see the notes after them.", "structure": {"cell": {"a": 6.4, "b": 4.862, "c": 10, "beta": 94.43}, "sites": [["Cs", "1a", 0, 0, 0], ["Pd", "2n", 0.4519, 0.5, 0.6673], ["Cl", "2m", 0.4725, 0, 0.6916], ["Cl", "2n", 0.1481, 0.5, 0.7745], ["Cl", "2n", 0.2524, 0.5, 0.4602], ["Cl", "2n", 0.3461, 0.5, 0.1322]], "relaxed_in": "r²SCAN+rVV10", "before_relaxation": {"source": "a calculated one from the Alexandria database", "space_group": "P2/m", "cell": {"a": 6.723, "b": 4.928, "c": 10.187, "beta": 94.97}, "sites": [["Cs", "1a", 0, 0, 0], ["Pd", "2n", 0.4548, 0.5, 0.6665], ["Cl", "2m", 0.4807, 0, 0.697], ["Cl", "2n", 0.1626, 0.5, 0.7716], ["Cl", "2n", 0.2634, 0.5, 0.4599], ["Cl", "2n", 0.3473, 0.5, 0.1349]]}}, "values": {"formation_energy_eV_per_atom": -0.92, "energy_above_hull_meV_per_atom": 77, "cohesive_energy_eV_per_atom": 2.75, "band_gap_eV": 0.0, "states_at_fermi_level_per_eV_per_atom": 0.1, "unenhanced_sommerfeld_coefficient_mJ_per_K2_per_mol_of_atoms": 0.25, "density_g_per_cm3": 3.37, "volume_Å3_per_atom": 28.2, "magnetic_order": "none", "dimensions_of_bonding": 3, "is_polar": false, "nearest_neighbours_Å": {"Pd–Cl": 2.29, "Cs–Cl": 3.48}, "neighbours": {"Cs": "8 Cl (4 at 3.48 and 4 at 3.50 Å) [distorted CsCl₈ cube]", "Pd": "6 Cl at 2.29 to 2.45 Å [PdCl₆ octahedron, angles 84 to 96°]", "Cl1": "2 Pd at 2.45 Å (167° apart)", "Cl2": "1 Pd at 2.29 Å and 2 Cs at 3.50 Å", "Cl3": "2 Pd at 2.35 and 2.36 Å (94° apart)", "Cl4": "1 Pd at 2.30 Å and 2 Cs at 3.48 Å"}, "shortest_distances_of_other_pairs_Å": {"Pd–Pd": 3.45}, "lowest_mixture_of_other_formulas": [{"formula": "PdCl3", "space_group": "C2/c", "share_of_atoms": 0.545, "formation_energy_eV_per_atom": -0.661, "structure_is_by_analogy": true}, {"formula": "Cs2PdCl6", "space_group": "Fm-3m", "share_of_atoms": 0.409, "formation_energy_eV_per_atom": -1.532, "structure_is_from": "the Materials Project"}, {"formula": "Cl2", "space_group": "Cmce", "share_of_atoms": 0.045, "formation_energy_eV_per_atom": -0.207, "structure_is_from": "the Materials Project"}], "energy_above_that_mixture_meV_per_atom": 77}, "notes_on_the_results": {"notes": ["DFT reaches this structure both by itself and after a learned potential has taken the relaxation's first steps. No distortion of lower symmetry was looked for, except any that an order of spins or orbitals brings, so the crystal may be unstable against one.", "Through its 6 Cl, Pd shares an edge with 1 Pd, and corners with 2 Pd (Pd–Cl–Pd 167°). That count leaves out Cs.", "Weak moments appear on a coarse mesh of k-points, but not on the finest.", "In our runs, under 1% of the halogen-rich crystals that began from a measured structure were metals without moments. So the real crystal may distort, split its valences or take moments, and have a gap, though HSE06 seldom opened one in such a metal's own structure."], "on_the_method": {"known_error": "On compounds with a large volume per atom in our tests, it missed measured formation enthalpies by 0.06 eV per atom and volumes by 1.7% on average. Its competing phases and elements may have used any of our builds. Put on one zero, their energies agreed within 0.13 meV per atom in nine of ten, but about one magnetic run in fifty ended in another state."}}, "run_times": {"relaxation_and_ground_state": ["The learned potential PET-MAD, first guess at the structure, which DFT may not use (11 atoms): 11 s on 4 vCPUs (Intel Xeon).", "r²SCAN+rVV10 single point, 3 runs (11 atoms): from 13 s (60 k-points, light settings) to 20 s (32 k-points, spin-polarised) on 4 vCPUs (Intel Xeon), summing to 47 s.", "r²SCAN+rVV10 single point, 13 runs (spin-polarised): from 7 s (11 atoms, 60 k-points, light settings) to 22 s (22 atoms, 36 k-points, light settings) on 16 vCPUs, summing to 2.7 min.", "r²SCAN+rVV10 relaxation, 2 runs (11 atoms, spin-polarised): 13 s (48 k-points, 6 steps) and 40 s (120 k-points, 7 steps) on 16 vCPUs (Intel Xeon).", "r²SCAN+rVV10 single point with band energies (11 atoms, 150 k-points, bands at 234 k-points): 28 s on 16 vCPUs (Intel Xeon).", "Together these used 69 vCPU-minutes."]}}